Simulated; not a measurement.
{"material": "amorphous Si oxynitride with 42% N", "nominal_atomic_percent": {"N": 26.17, "O": 36.14, "Si": 37.69}, "how_its_cells_were_made": "The learned potential PET-MAD-S 1.6 cooled 6 melts of about 100 atoms (starting temperature 3800 to 4300 K) at 83 to 95 K/ps, with its pressure corrected to DFT's, to 45% of their starting temperature, and then to 300 K in a few ps. VASP, in r²SCAN+rVV10 without spin, then relaxed each glass's atoms and volume at 0 K. Springs kept the hot anions from pairing. So fast a quench leaves more disorder than a real glass has, and the composition may really crystallise or unmix.", "cell": "Number 6 of 6. One cell's values scatter about the glass's.", "atoms_in_the_cell": {"N": 26, "O": 37, "Si": 38}, "structure": {"method": "A learned potential's quench, last relaxed in r²SCAN+rVV10 by our DFT code.", "cubic_cell_side_angstrom": 10.928, "positions_angstrom": {"N": [[7.7, 6.54, 10.05], [5.29, 5.03, 0.15], [6.08, 1.73, 3.2], [7.12, 5.04, 2.12], [1.09, 5.28, 2.7], [9.41, 0.66, 6.12], [0.96, 2.95, 4.12], [3.79, 1.38, 7.54], [2.21, 10.01, 7.85], [5.66, 6.93, 2.94], [6.04, 8.6, 5.26], [10.35, 3.27, 1.71], [3.45, 8.26, 4.06], [10.0, 9.4, 4.26], [4.33, 2.19, 0.94], [10.0, 4.85, 4.0], [8.43, 9.51, 10.39], [5.72, 5.95, 5.74], [0.13, 0.63, 2.76], [3.23, 8.16, 9.62], [5.05, 3.96, 2.82], [9.43, 6.05, 1.44], [8.32, 10.61, 2.32], [8.09, 6.72, 4.13], [1.44, 6.76, 0.54], [10.69, 9.17, 7.1]], "O": [[7.82, 2.39, 1.78], [7.5, 2.48, 6.97], [3.35, 1.86, 3.67], [6.85, 10.8, 6.6], [5.88, 8.52, 10.34], [2.78, 3.26, 5.96], [3.49, 5.36, 7.28], [4.02, 10.26, 5.91], [8.52, 4.0, 10.79], [2.68, 4.27, 0.68], [0.61, 8.64, 9.58], [9.23, 1.32, 10.88], [4.12, 10.54, 10.6], [4.04, 8.55, 1.31], [5.65, 1.49, 9.64], [3.94, 3.42, 9.42], [8.49, 8.74, 5.98], [10.15, 9.19, 1.61], [8.33, 5.0, 6.37], [10.51, 7.14, 5.39], [8.17, 0.63, 8.61], [3.61, 6.15, 2.1], [9.51, 3.8, 8.18], [7.11, 8.58, 8.07], [1.16, 4.37, 7.98], [1.7, 7.4, 7.38], [6.28, 0.25, 0.94], [10.32, 6.37, 7.74], [5.41, 6.35, 8.58], [1.41, 5.32, 5.56], [6.88, 4.31, 8.66], [10.45, 5.38, 9.99], [4.11, 7.93, 6.94], [7.72, 7.99, 1.64], [10.67, 0.05, 9.19], [1.92, 0.81, 5.68], [7.6, 3.73, 4.3]], "Si": [[8.01, 3.9, 7.55], [9.05, 2.73, 0.71], [4.55, 2.35, 2.7], [0.14, 2.21, 2.85], [5.42, 5.41, 1.98], [6.23, 6.99, 4.58], [8.57, 9.29, 1.18], [10.64, 4.94, 8.44], [10.01, 10.32, 2.82], [7.12, 0.85, 2.2], [2.18, 5.63, 1.45], [4.82, 6.25, 7.06], [8.05, 0.94, 7.01], [7.95, 6.49, 2.27], [2.98, 0.21, 6.78], [4.51, 2.11, 8.7], [5.05, 0.87, 0.11], [4.12, 7.67, 2.7], [4.1, 3.75, 0.1], [4.37, 8.92, 10.71], [6.29, 5.5, 9.67], [9.85, 10.07, 5.88], [0.76, 4.66, 4.26], [1.73, 7.8, 10.35], [9.02, 5.58, 10.75], [0.14, 7.5, 6.89], [6.75, 3.47, 2.94], [10.38, 4.96, 2.29], [8.51, 4.97, 4.77], [4.33, 8.82, 5.3], [2.86, 8.42, 7.94], [0.58, 9.84, 8.43], [9.12, 0.11, 9.77], [9.27, 7.92, 4.73], [2.29, 2.16, 4.86], [6.99, 9.2, 6.55], [7.34, 8.29, 9.67], [2.24, 4.55, 6.75]]}}, "density": {"method": "The volume that VASP's r²SCAN+rVV10 gave after the learned potential's quench.", "known_error": "It was 4% from the measured density (root mean square) in 45 oxide glasses and dense films.", "g_per_cm3": 2.57}, "thermal_conductivity": {"method": "Calculated by the harmonic theory of Allen and Feldman, in r²SCAN+rVV10 without spin, by our plane-wave PAW DFT code. That relaxed the cell's atoms again at its volume, to 0.003 eV/Å, and found its force constants by perturbation theory, at 500 eV and Γ. They were interpolated to 4×4×4 wavevectors, with the long-ranged forces of the Born charges. A mode's diffusivity sums its couplings to the others by the heat flux, and we gave that sum's delta function a Gaussian's standard deviation of 1.6 meV, which is four spacings of the lower half of the modes. The modes have Bose–Einstein statistics, and the structure is frozen at every temperature. Anharmonicity, the long free paths of sound waves, any electrons' heat and a film's interfaces are left out.", "known_error": "It usually reads low, and it failed its check on films. For about 55 bulk oxide glasses at room temperature, it gave a median 0.8 of the measured value, and 0.65 to 1.1 for eight in ten. About a quarter of those were measured as diffusivities, which we multiplied by our own heat capacities. For 19 oxide and nitride films the median was 0.8 too, but that range was 0.5 to 1.6, and it predicted the changes between one laboratory's films no better than assuming none. In–Zn and In–Ga–Zn oxides read 0.45 to 0.75, and no oxide of Hf or Zr could be checked. Other temperatures are nearly unchecked, and the cold values can be much lower still, as Si₃N₄'s was at 100 K.", "at_300_k_w_per_m_k": 1.03, "along_x_y_and_z_at_300_k_w_per_m_k": [0.93, 1.05, 1.11], "by_temperature_w_per_m_k": {"100 K": 0.439, "150 K": 0.659, "200 K": 0.82, "250 K": 0.939, "300 K": 1.03, "400 K": 1.15, "500 K": 1.23, "600 K": 1.28}}, "dielectric_response": {"method": "Perturbation theory in r²SCAN+rVV10 by our DFT code, on a shifted 2×2×2 mesh, with the ions' part from the harmonic modes at Γ. One soft mode can dominate that part in a cell.", "known_error": "These weren't themselves checked against measurements. In 356 oxide cells both constants were a median 2% above those of a method in VASP, whose static constant erred by about 25% against measured oxides. That one was 1.6 to 1.8 times too high for five of nine films with much La or Zr, and only 0.4 to 0.6 of the four highest measured constants, those of Nb₂O₅, SrTa₂O₆, LaLuO₃ and a bismuth borate.", "electronic_dielectric_constant": 2.89, "static_dielectric_constant": 5.68, "mean_born_charges_e": {"N": -2.08, "O": -1.82, "Si": 3.2}}, "run_times": ["r²SCAN+rVV10 relaxation, perturbation theory with a field and Allen–Feldman sums in our DFT code (101 atoms): 423 s on 16 vCPUs (AMD EPYC)."]}